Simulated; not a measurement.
{"formula": "CaTi2O5", "space_group": "C2", "property": "piezoelectric response", "method": {"name": "r²SCAN, from the Berry phases and stresses of strained cells, the Born charges and the vibrations at Γ, at 0 K", "program": "dft", "known_error": "In our tests of r²SCAN on three crystals like wurtzite, d₃₃ was 2 to 20% from the measured one, and a soft crystal's coefficients, or those whose electrons' and atoms' parts largely cancel, can be much further off."}, "notes": ["The remaining notes are on the crystal's structure and ground state.", "The gap in r²SCAN is typically 20 to 30% too narrow, by our tests."], "structure": {"cell": {"a": 16.836, "b": 3.795, "c": 9.074, "beta": 100.66}, "sites": [["Ca", "2a", 0, 0, 0], ["Ca", "4c", 0.1613, 0.9964, 0.5229], ["Ti", "4c", 0.0404, 0.5142, 0.7061], ["Ti", "4c", 0.1551, 0.494, 0.1916], ["Ti", "4c", 0.2075, 0.4923, 0.8706], ["O", "2b", 0, 0.494, 0.5], ["O", "4c", 0.0448, 0.993, 0.7195], ["O", "4c", 0.0447, 0.4928, 0.1776], ["O", "4c", 0.1135, 0.4931, 0.9359], ["O", "4c", 0.1568, 0.4947, 0.6751], ["O", "4c", 0.1696, 0.9937, 0.1654], ["O", "4c", 0.1956, 0.4951, 0.3889], ["O", "4c", 0.2376, 0.993, 0.8936]], "relaxed_in": "r²SCAN", "starting_structure": "a guess, made by putting other elements into another crystal's structure, and relaxing or resizing it with learned potentials"}, "values": {"largest_longitudinal_e_C_per_m2": null, "largest_longitudinal_d_pC_per_N": null, "largest_shear_d_pC_per_N": null, "size_of_hydrostatic_d_pC_per_N": null, "largest_longitudinal_g_mV_m_per_N": null, "largest_thickness_coupling_k2_percent": null, "largest_shear_thickness_coupling_k2_percent": null, "largest_clamped_film_e31f_C_per_m2": null, "largest_harvesting_figure_GPa": null, "e_C_per_m2": null, "d_pC_per_N": null}, "ground_state": {"method": "r²SCAN", "program": "dft", "energy_above_hull_meV_per_atom": 44, "magnetic_order": "none"}, "notes_on_the_results": {"notes": ["No reliable coefficients were found. A vibration at Γ is imaginary, at 82i cm⁻¹, so in r²SCAN the crystal would distort, unless zero-point motion or heat holds it. The response to a strain is given only at a minimum. That vibration's kinetic energy is 72% Ca, 17% O and 12% Ti. Moving the atoms along the vibration at 82i cm⁻¹ would lower the space group to P1.", "The remaining notes are on the crystal's structure and ground state.", "The crystal lies 44 meV per atom above another structure of this formula, one built by analogy with a form of CaGe₂O₅, in space group Pbam."]}, "run_times": {"this_property": ["r²SCAN DFPT Γ-point phonons, permittivity and Born charges with their ground state (24 atoms, 36 k-points, further k-points of its own for the field's response): 81 s on 16 vCPUs (AMD EPYC)."]}}